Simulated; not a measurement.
{"material": "amorphous Sb₅₀Ga₁₃Si₇S₃₀", "nominal_atomic_percent": {"Ga": 13.0, "S": 30.0, "Sb": 50.0, "Si": 7.0}, "how_its_cells_were_made": "A learned potential (a NEP) cooled 6 melts of about 100 atoms (starting temperature 1200 K) at 0.7 K/ps, under 0.3 GPa, and another, PET-MAD, annealed them. VASP, in r²SCAN+rVV10 without spin, then relaxed each glass's atoms and volume at 0 K. The melts were cooled under a load, which was chosen to bring six trial glasses near their measured densities. So fast a quench leaves more disorder than a real glass has, and the composition may really crystallise or unmix.", "caution": "Some of these results are doubtful; see the notes after them.", "cell": "Number 5 of 6. One cell's values scatter about the glass's.", "atoms_in_the_cell": {"Ga": 13, "S": 29, "Sb": 49, "Si": 7}, "structure": {"method": "A learned potential's quench, last relaxed in r²SCAN+rVV10 by our DFT code.", "cubic_cell_side_angstrom": 14.11, "positions_angstrom": {"Ga": [[3.13, 1.95, 8.74], [6.52, 12.39, 4.18], [7.25, 12.68, 1.26], [8.97, 7.61, 11.99], [4.39, 0.63, 5.57], [6.61, 5.53, 6.68], [1.93, 12.93, 7.95], [11.06, 2.54, 2.29], [9.7, 13.22, 3.85], [6.62, 2.32, 8.07], [10.5, 14.02, 0.49], [3.71, 12.79, 1.89], [4.66, 11.22, 13.25]], "S": [[6.01, 11.11, 9.47], [4.81, 3.43, 8.63], [6.93, 10.79, 2.61], [2.79, 10.78, 8.13], [6.46, 4.57, 0.33], [5.42, 1.76, 2.18], [11.36, 0.08, 2.67], [7.7, 14.07, 3.09], [3.94, 0.04, 7.73], [8.04, 4.23, 8.19], [9.83, 14.07, 5.99], [7.89, 2.82, 11.42], [4.31, 12.87, 4.21], [4.76, 2.39, 12.78], [4.13, 8.73, 10.64], [9.8, 2.19, 0.37], [6.59, 1.53, 5.8], [3.37, 12.05, 11.48], [9.72, 5.75, 10.71], [7.65, 8.17, 10.16], [8.86, 12.65, 13.9], [6.96, 12.14, 6.36], [7.77, 0.49, 8.74], [2.15, 0.34, 1.78], [3.02, 2.21, 4.69], [6.14, 5.52, 11.15], [3.04, 3.75, 1.48], [5.31, 13.26, 0.24], [6.57, 10.04, 12.83]], "Sb": [[2.13, 7.03, 0.11], [11.25, 6.04, 4.55], [0.65, 13.33, 10.25], [1.51, 7.39, 3.21], [1.9, 1.72, 11.08], [9.8, 10.01, 6.62], [9.55, 10.55, 3.62], [12.71, 8.45, 1.66], [0.31, 4.82, 13.98], [14.04, 5.24, 4.19], [10.81, 5.72, 1.42], [13.54, 11.15, 2.54], [11.96, 5.67, 12.88], [13.8, 10.18, 9.09], [7.16, 4.58, 4.2], [11.17, 9.04, 9.14], [11.28, 2.83, 12.42], [12.47, 12.03, 7.28], [14.07, 5.99, 10.17], [13.57, 1.88, 5.44], [8.59, 7.4, 0.65], [10.57, 13.81, 11.01], [10.97, 9.49, 12.03], [3.7, 5.71, 4.36], [14.09, 8.64, 13.19], [11.69, 5.66, 7.47], [0.89, 11.23, 0.03], [12.42, 13.13, 13.08], [8.03, 7.26, 3.9], [12.46, 0.27, 8.96], [9.51, 11.21, 10.36], [1.0, 3.04, 7.44], [2.14, 5.11, 11.7], [5.13, 9.1, 5.85], [13.71, 2.77, 2.04], [13.64, 1.65, 13.4], [0.44, 5.9, 7.12], [11.24, 2.79, 6.98], [3.29, 10.27, 1.2], [1.5, 10.36, 4.35], [4.16, 6.67, 7.06], [0.11, 8.94, 6.45], [11.83, 8.99, 4.86], [13.67, 3.05, 9.96], [9.85, 3.49, 4.49], [0.51, 13.04, 5.7], [5.28, 7.85, 3.2], [10.29, 9.76, 0.85], [7.68, 8.06, 6.75]], "Si": [[7.83, 14.03, 6.71], [3.32, 1.9, 2.6], [3.95, 10.75, 9.9], [4.92, 3.14, 0.66], [6.3, 3.81, 12.42], [6.16, 9.47, 10.85], [7.96, 4.69, 10.35]]}}, "density": {"method": "The volume that VASP's r²SCAN+rVV10 gave after the learned potential's quench.", "known_error": "It was about 4% under the measured density in 32 chalcogenide glasses and films.", "g_per_cm3": 4.73}, "thermal_conductivity": {"method": "Calculated by the harmonic theory of Allen and Feldman, in r²SCAN+rVV10 without spin, by our plane-wave PAW DFT code. That relaxed the cell's atoms again at its volume, to 0.003 eV/Å, and found its force constants by perturbation theory, at 420 eV and Γ. They were interpolated to 4×4×4 wavevectors. The long-ranged forces of the Born charges are left out in this cell, where the filled and empty levels at that k-point, which may be a defect's, lie within 0.5 eV, and the levels there are smeared by 0.05 eV. A mode's diffusivity sums its couplings to the others by the heat flux, and we gave that sum's delta function a Gaussian's standard deviation of 0.48 meV, which is four spacings of the lower half of the modes. The modes have Bose–Einstein statistics, and the structure is frozen at every temperature. Anharmonicity, the long free paths of sound waves, any electrons' heat and a film's interfaces are left out.", "known_error": "It usually reads low, and it failed its check on changes. For about 35 chalcogenide glasses and films at room temperature, it gave a median of about 0.75 of the measured value, and 0.6 to 1.15 for eight in ten. Most bulk selenides read about 0.7, as did Ge₂Sb₂Te₅, the best-measured film, while one laboratory's films and two Te-rich glasses mostly read high. It followed the changes among bulk Ge–Ga–Se glasses, but among like tellurides it did worse than assuming none. Other temperatures are unchecked, and many such glasses soften or crystallise below 600 K.", "at_300_k_w_per_m_k": 0.161, "along_x_y_and_z_at_300_k_w_per_m_k": [0.135, 0.152, 0.195], "by_temperature_w_per_m_k": {"100 K": 0.145, "150 K": 0.154, "200 K": 0.158, "250 K": 0.16, "300 K": 0.161, "400 K": 0.162, "500 K": 0.163, "600 K": 0.163}}, "notes_on_the_results": {"caution": ["Some or all of this glass's cells have partly unmixed, into domains about as wide as a cell. So the values can depend on the cell's size, and needn't be a uniform glass's."]}, "run_times": ["r²SCAN+rVV10 relaxation, perturbation theory and Allen–Feldman sums in our DFT code (98 atoms): 2,355 s on 16 vCPUs (AMD EPYC)."]}